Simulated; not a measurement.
{"formula": "Ba5Pt2O9", "space_group": "P321", "property": "point defect", "of": {"defect": "interstitial Ba"}, "method": {"name": "HSE06 supercell at one k-point, with the atoms held where r²SCAN left them after a search in PBEsol, and corrected for its size", "program": "VASP 6.6.1, with our DFT code for the band gap and the permittivities, and pydefect 0.10.1 for the correction"}, "notes": ["Charges from +2 to 0 were calculated, in a supercell of 96 atoms whose images lie 10.2 Å apart. There, at one mean-value k-point, away from Γ, VASP relaxed eight defect structures with PBEsol, and then, with r²SCAN, the best at each charge that the defect held. A relaxation stops, often at its first step in the second functional, once it is predicted to gain under 4 meV more in the first or 8 meV in the second, and that gain is counted. One that runs out of steps may have up to 50 meV left. The size correction (after Kumagai and Oba) uses a static permittivity of 16.1 to 19.2 by axis.", "Only its likeliest places were calculated, so a lower one may have been missed. Only the nearest neighbours are listed, so longer bonds may be left out.", "In such a compound of Pt, HSE06's gap may be too wide as well as too narrow, and the levels' depths err with it.", "The remaining notes are on the crystal's structure and ground state.", "In our tests on compounds of Rh, Ir, Pd, Pt or Au with oxygen or a halogen, the gap in r²SCAN was typically 30 to 50% narrower than HSE06's, which may itself be too wide.", "With spin–orbit coupling a gap in r²SCAN is usually too narrow, so it needn't be nearer the real one than the gap without."], "caution": "Some of these results are doubtful; see the notes after them.", "structure": {"cell": {"a": 10.188, "c": 8.926}, "sites": [["Ba", "1a", 0, 0, 0], ["Ba", "2d", "1/3", "2/3", 0.2466], ["Ba", "3e", 0.6339, 0, 0], ["Ba", "3f", 0.6697, 0, 0.5], ["Ba", "6g", 0.0313, 0.3347, 0.7361], ["Pt", "2c", 0, 0, 0.3458], ["Pt", "2d", "1/3", "2/3", 0.5912], ["Pt", "2d", "1/3", "2/3", 0.9001], ["O", "3f", 0.1484, 0, 0.5], ["O", "6g", 0.0069, 0.8329, 0.2215], ["O", "6g", 0.1718, 0.6497, 0.7458], ["O", "6g", 0.1754, 0.4897, 0.0251], ["O", "6g", 0.1764, 0.4938, 0.4664]], "relaxed_in": "r²SCAN", "starting_structure": "a calculated one from the Materials Project"}, "values": {"host_band_gap_eV": 3.67, "stable_charges": [2, 0], "further_charges_may_be_stable": true, "transition_levels": [{"charges": "+2/0", "above_valence_band_eV": 1.86, "below_conduction_band_eV": 1.82}]}, "ground_state": {"method": "r²SCAN", "program": "our DFT code", "energy_above_hull_meV_per_atom": 0, "magnetic_order": "none"}, "notes_on_the_results": {"notes": ["VASP then ran HSE06 on three of the defect's structures and on the perfect cell, with the atoms held. Those are the states that were stable in r²SCAN or might become so, and the hybrid hasn't tested any other charge. The valence-band top is the perfect cell's highest level, moved by r²SCAN's step from its k-point to the true top, and the gap of 3.7 eV is HSE06's by our DFT code. These values leave out spin–orbit coupling, which narrows the ground state's gap by 0.12 eV.", "As the Fermi level rises through the gap, the defect's charge goes from +2 to 0. (+2/0) lies 1.86 eV above the valence-band top and 1.82 eV below the conduction-band bottom. It takes more than one electron at once (negative U), and there the charge +1 lies 0.16 eV higher. No negative state was found to be stable in the gap.", "Counting from the valence-band top, the study from r²SCAN's energies, in the same gap, has (+2/0) at 1.95 eV.", "At a charge of +2, it has 6 O at 2.49 to 3.01 Å, and one Ba atom has moved 1.8 Å away from it. At a charge of 0, it has 6 O at 2.55 to 2.68 Å and 1 Ba at 3.08 Å, and one O atom has moved 1.4 Å away from it.", "No run was made at a negative charge, since the search stops where PBEsol shows no level of the defect's own for more electrons, so such a state isn't ruled out.", "The remaining notes are on the crystal's structure and ground state.", "The ground state's band edges weren't searched for again with spin–orbit coupling, so its gap with that may be too wide."], "on_the_method": {"known_error": "This sort of defect wasn't checked systematically, but donors' levels deeper than 0.1 eV were 0.3 eV from measured ones on average, and anion vacancies' 0.5 eV."}}, "run_times": {"this_property": ["Our DFT code, r²SCAN single point (48 atoms, 18 k-points): 55 s on 4 vCPUs (AMD EPYC).", "Our DFT code, HSE06 single point with band energies (48 atoms, 18 k-points, bands at 1 k-point): 6.2 min on 32 vCPUs (AMD EPYC).", "Our DFT code, r²SCAN single point with band energies (48 atoms, 36 k-points, bands at 4 k-points): 20 s on 16 vCPUs (AMD EPYC).", "Our DFT code, r²SCAN DFPT Γ-point phonons, permittivity and Born charges with their ground state (48 atoms, 3×3×3 k-mesh, further k-points of its own for the field's response): 7.3 min on 16 vCPUs (AMD EPYC).", "pydefect, finite-size charge corrections, 10 runs: 2 to 3 s each on 4 vCPUs, summing to 26 s.", "Its runs, timed or not, include those on the perfect crystal, and the semilocal search for the defect's structures."]}}